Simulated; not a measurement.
{"title": "Sb(CH₃)₃(g) → Sb(CH₃)₂* + CH₃*, at two bonded surface atoms (bare In and bare As) on InAs(110)", "sort": "dissociative adsorption", "process": "epitaxy on InAs from the vapour, or its doping, pretreatment or contamination", "equation": "Sb(CH₃)₃(g) → Sb(CH₃)₂* + CH₃*", "surface": "InAs(110): unreconstructed, and the face of cleavage rather than the usual one of growth. It is clean. The site is two bonded surface atoms (In and As), which are bare. In the equation, * marks a group on the surface.", "molecules": ["trimethylantimony"], "series": [{"series": "dissociative adsorption, as the reaction changes (crystal: InAs; face: (110); cover of the other sites: none; at two bonded surface atoms (bare In and bare As))", "what_changes": "the reaction", "here": "Sb(CH₃)₃(g) → Sb(CH₃)₂* + CH₃*"}, {"series": "dissociative adsorption, as the crystal changes (reaction: Sb(CH₃)₃(g) → Sb(CH₃)₂* + CH₃*; face: (110); cover of the other sites: none; site: two bonded surface atoms)", "what_changes": "the crystal", "here": "InAs, at two bonded surface atoms (bare In and bare As)"}, {"series": "dissociative adsorption, as the face changes (reaction: Sb(CH₃)₃(g) → Sb(CH₃)₂* + CH₃*; crystal: InAs; cover of the other sites: none)", "what_changes": "the face", "here": "(110), at two bonded surface atoms (bare In and bare As)"}], "method": {"slab": "The slab has 5 atomic layers, and was built at the bulk's r²SCAN+rVV10 lattice constants. Its lowest layer is held, as is the underside's ending of H. The top's reconstruction and cover were chosen, and weren't tested against others. For this record DFT relaxed all but the 24 held atoms of the slab's 72 (In₃₀As₃₀H₁₂), in a periodic cell of 12.90 by 12.17 Å at 90° (1.57 nm²) that is 27.5 Å high.", "dft": "Plane-wave PAW DFT in our DFT code, with a cutoff of 510 eV (around which the plane waves fade out), a 2×2 mesh of k-points shifted from Γ by 0.5 and 0.5 of a step, Gaussian smearing of 0.02 eV and a dipole correction. Each gas is one molecule in a box, at the same cutoff. Structures were converged on r²SCAN+rVV10's own forces, to 0.03 eV/Å unless a doubt says otherwise, by our optimiser, in which a learned potential only chooses the next point. Each energy is then a single point with a search for lower electronic states, magnetic ones included. The values in HSE06-D3(BJ), rev-vdW-DF2 and RPBE are such single points on r²SCAN+rVV10's structures, and not those methods' own minima or saddles. RPBE has no dispersion term, so can put a state that dispersion binds, as it does a large adsorbed molecule, far too high.", "search": "Paths were searched with the potential PET-MAD (PET-MAD-S 1.6, learned from r²SCAN without spin), with D3(BJ) added. From 2 choices of reacting atoms it relaxed 108 poses with the bonds half made, tried to climb from 18 of them to saddles, and drove the bonds from 26 other starts, and found 6 paths, repeats included. The choices were of these sorts: Sb(CH₃)₂ goes to the In atom and CH₃ to the As atom; Sb(CH₃)₂ goes to the As atom and CH₃ to the In atom. 2 of the lowest paths were then tried in DFT. The record gives one that runs downhill from the gas if there is one, and otherwise the lowest, preferring those without side reactions. Each saddle has a negative curvature in DFT, and was followed down on both sides. A lower path, or another reaction altogether, may exist. Any barrier between the gas and the path's start wasn't searched for in DFT.", "zero_point_terms": "They are harmonic, from the vibrations of 19 atoms at and around the reacting bonds, with all the others held. Each is for r²SCAN+rVV10's own states, and needn't suit a method whose value is between others.", "warnings": "The optimiser's points go through the program's interface for dynamics, which can warn of a trajectory's energy whenever the search jumps to an unrelated structure. A real change of electronic state at a given structure shows against its single point, and is then listed as a doubt."}, "known_errors": ["This sort of step missed our check against measurements. Against 3 measured activation energies of hydrides' and HCl's sticking on Si(001) and Ge(001), with zero-point terms added and the lowest of our mechanisms for each, r²SCAN+rVV10 was off by 0.33 eV on average (98% of their mean size), and too low in each. On the same structures the error was 0.26 eV (77%) in HSE06-D3(BJ), 0.21 eV (62%) in rev-vdW-DF2, 0.19 eV (57%) in RPBE. An apparent activation energy of sticking is only a rough measure of the saddle's energy from the gas.", "In 94 random steps of this kind, a second search with two to four times the tries found a path more than 0.1 eV lower, or one with no barrier, in 6, where barriers averaged 1.0 eV. Six slower ones hadn't ended, and neither search can find a mechanism that wasn't among its routes.", "On our structures, mostly of non-metals, VASP's single points repeated 133 of r²SCAN+rVV10's barriers to 0.008 eV on average (1% of their mean size), and 159 reaction energies to 0.012 eV (1%). A finer k-mesh moved such values by under 0.01 eV on average (under 1%), and by 0.17 eV at most.", "Energies are electronic ones, extrapolated to no smearing, with no zero-point, thermal or entropy terms and no spin–orbit coupling. They hold for this slab and coverage, and the slab's size wasn't varied for this case."], "doubts": ["Some of these results are doubtful; see the notes after them."], "reacting_bonds": {"site_and_mechanism": "Sb(CH₃)₂ goes to the As atom and CH₃ to the In atom", "bonds_to_form": ["Sb73–As4", "C74–In8"], "bonds_to_break": ["Sb73–C74"]}, "outcome": "One saddle was found on the path.", "values": [{"quantity": "barrier", "definition": "The energy of the saddle less that of the adsorbed complex. The path itself starts 0.63 eV above the latter, and no barrier between those two was calculated.", "eV": {"r²SCAN+rVV10": 1.97, "HSE06-D3(BJ)": 2.08, "rev-vdW-DF2": 1.84, "RPBE": 1.88}, "agreement": "The slab's 3 methods with dispersion span 0.24 eV, or 12% of r²SCAN+rVV10's value.", "zero_point_term_to_add_eV": {"r²SCAN+rVV10": -0.06}}, {"quantity": "saddle's energy from the gas", "definition": "The energy of the saddle less that of the reactants apart. It's negative where the saddle lies below the gas's level.", "eV": {"r²SCAN+rVV10": 0.94, "HSE06-D3(BJ)": 0.79, "rev-vdW-DF2": 1.01, "RPBE": 1.75}, "agreement": "The slab's 3 methods with dispersion agree on the sign, and span 0.22 eV, or 23% of r²SCAN+rVV10's value. RPBE, without dispersion, has the same sign as r²SCAN+rVV10.", "zero_point_term_to_add_eV": {"r²SCAN+rVV10": -0.01}}, {"quantity": "reverse barrier", "definition": "The energy of the saddle less that of the path's end.", "eV": {"r²SCAN+rVV10": 1.98, "HSE06-D3(BJ)": 2.14, "rev-vdW-DF2": 1.87, "RPBE": 1.72}, "agreement": "The slab's 3 methods with dispersion span 0.27 eV, or 14% of r²SCAN+rVV10's value.", "zero_point_term_to_add_eV": {"r²SCAN+rVV10": -0.02}}, {"quantity": "adsorption energy", "definition": "The energy of the adsorbed complex less that of the reactants apart. It's negative where the gas binds, before it reacts. Only places near the reacting sites were searched.", "eV": {"r²SCAN+rVV10": -1.03, "HSE06-D3(BJ)": -1.29, "rev-vdW-DF2": -0.83, "RPBE": -0.13}, "agreement": "The slab's 3 methods with dispersion agree on the sign, and span 0.46 eV, or 45% of r²SCAN+rVV10's value. RPBE, without dispersion, has the same sign as r²SCAN+rVV10.", "zero_point_term_to_add_eV": {"r²SCAN+rVV10": 0.05}}, {"quantity": "reaction energy", "definition": "The energy of the path's end less that of the reactants apart. It's negative where the step releases energy. The product is the minimum in which this path ends, and may not be the lowest.", "eV": {"r²SCAN+rVV10": -1.04, "HSE06-D3(BJ)": -1.35, "rev-vdW-DF2": -0.86, "RPBE": 0.04}, "agreement": "The slab's 3 methods with dispersion agree on the sign, and span 0.49 eV, or 47% of r²SCAN+rVV10's value. RPBE, without dispersion, has the opposite sign to r²SCAN+rVV10.", "zero_point_term_to_add_eV": {"r²SCAN+rVV10": 0.01}}, {"quantity": "reaction energy to the lowest product found", "definition": "The same equation's energy, to the lowest product of a separate search over sites and conformers, which a learned potential proposed and DFT relaxed. No path to that product was calculated. This case's series take this value. Its route or site, before it relaxed: Sb(CH₃)₂ goes to the As atom and CH₃ to the In atom. In it As4 is bonded to In7, Sb73, In16 and In8; In8 is bonded to C74, As5, As20 and As4; Sb73 is bonded to C82, C78, As4 and In1; C74 is bonded to H75, H76, H77 and In8.", "eV": {"r²SCAN+rVV10": -1.12, "HSE06-D3(BJ)": -1.44, "rev-vdW-DF2": -0.94, "RPBE": -0.08}, "agreement": "The slab's 3 methods with dispersion agree on the sign, and span 0.50 eV, or 45% of r²SCAN+rVV10's value. RPBE, without dispersion, has the same sign as r²SCAN+rVV10."}], "rate_constants": {"about": "log₁₀ of rates in s⁻¹ over one saddle at one site, by harmonic transition-state theory. Each takes its method's energies, and r²SCAN+rVV10's quantum vibrations of the atoms that the zero-point terms cover, with those under 50 cm⁻¹ raised to that. The spread is that of the methods with dispersion. It isn't the whole error, since tunnelling, other paths, anharmonic motion and the other atoms' entropy are left out. None is given where a barrier is too low for the theory, or from a molecule that the method binds by under 3kT. They haven't been checked against measurements, and aren't rates of growth or etching.", "tables": [{"of": "From the gas over the saddle. It's for a free site and an ideal gas at 1 Torr, and holds while adsorbed molecules mostly desorb again. None is given where they would mostly fill the site.", "rates": [{"celsius": 400, "log10_per_second": {"r²SCAN+rVV10": -6.8, "HSE06-D3(BJ)": -5.7, "rev-vdW-DF2": -7.3, "RPBE": -12.9}, "spread_in_decades": 1.6}, {"celsius": 550, "log10_per_second": {"r²SCAN+rVV10": -5.4, "HSE06-D3(BJ)": -4.5, "rev-vdW-DF2": -5.8, "RPBE": -10.3}, "spread_in_decades": 1.3}, {"celsius": 700, "log10_per_second": {"r²SCAN+rVV10": -4.3, "HSE06-D3(BJ)": -3.6, "rev-vdW-DF2": -4.7, "RPBE": -8.6}, "spread_in_decades": 1.1}]}, {"of": "From the adsorbed complex over the saddle. The molecule can desorb instead, so this doesn't rank gases by how readily they react.", "rates": [{"celsius": 400, "log10_per_second": {"r²SCAN+rVV10": -1.7, "HSE06-D3(BJ)": -2.6, "rev-vdW-DF2": -0.8, "RPBE": null}, "spread_in_decades": 1.8}, {"celsius": 550, "log10_per_second": {"r²SCAN+rVV10": 0.9, "HSE06-D3(BJ)": 0.2, "rev-vdW-DF2": 1.7, "RPBE": null}, "spread_in_decades": 1.5}, {"celsius": 700, "log10_per_second": {"r²SCAN+rVV10": 2.7, "HSE06-D3(BJ)": 2.2, "rev-vdW-DF2": 3.4, "RPBE": null}, "spread_in_decades": 1.2}]}, {"of": "Backwards from the path's end over the saddle.", "rates": [{"celsius": 400, "log10_per_second": {"r²SCAN+rVV10": -2.9, "HSE06-D3(BJ)": -4.1, "rev-vdW-DF2": -2.0, "RPBE": -0.9}, "spread_in_decades": 2.1}, {"celsius": 550, "log10_per_second": {"r²SCAN+rVV10": -0.2, "HSE06-D3(BJ)": -1.2, "rev-vdW-DF2": 0.5, "RPBE": 1.4}, "spread_in_decades": 1.7}, {"celsius": 700, "log10_per_second": {"r²SCAN+rVV10": 1.7, "HSE06-D3(BJ)": 0.8, "rev-vdW-DF2": 2.2, "RPBE": 3.0}, "spread_in_decades": 1.4}]}]}, "states": {"about": "All of these are r²SCAN+rVV10's, unless a key names another method. An atom's number is its place in the cell, and a bonded neighbour is any atom within about 1.3 times the sum of the covalent radii, which at a saddle can be a mere contact. Energies count from the surface before the step, with any arriving gas far away. An imaginary wavenumber is from DFT's curvature along a direction that the optimiser's model gave, so its size is a lower limit. A slab's gap and edges are those of the whole thin slab at its k-points, surface states and underside included, so they aren't the material's own. Those points omit Γ, so they can overstate even the slab's gap, and serve only to compare states. Where a molecule has no bound empty level, its LUMO is a state of its box. The dipole is the whole cell's, and is positive where its positive end is on top.", "in_order": [{"state": "the surface before the step", "is": "a minimum", "bonded_neighbours_Å": {"As4": "In7 2.61, In8 2.61, In16 2.65", "In8": "As20 2.60, As5 2.61, As4 2.61"}, "bader_charges_e": {"As4": -0.68, "In8": 0.74}, "gap_eV": {"r²SCAN+rVV10": 1.79, "HSE06-D3(BJ)": 2.13}, "band_edges_from_the_vacuum_eV": {"r²SCAN+rVV10": {"highest_filled": -5.36, "lowest_empty": -3.57}, "HSE06-D3(BJ)": {"highest_filled": -5.51, "lowest_empty": -3.38}}, "dipole_e_Å": 0.12}, {"state": "the arriving gas", "is": "a molecule of SbC₃H₉", "lengths_Å": {"Sb73–C74": 2.16}, "bonded_neighbours_Å": {"Sb73": "C82 2.16, C78 2.16, C74 2.16", "C74": "H77 1.09, H75 1.09, H76 1.09, Sb73 2.16"}, "bader_charges_e": {"Sb73": 1.08, "C74": -0.37}, "homo_lumo_gap_eV": {"r²SCAN+rVV10": 5.38, "HSE06-D3(BJ)": 5.57}}, {"state": "the adsorbed complex", "is": "a minimum off the path, the lowest that was found with the gas whole, which may lie at another site", "energy_eV": -1.03, "lengths_Å": {"Sb73–C74": 2.14, "Sb73–In8": 2.97, "Sb73–As4": 3.93}, "bonded_neighbours_Å": {"As4": "In7 2.60, In16 2.63, In8 2.65", "In8": "As20 2.61, As5 2.64, As4 2.65, Sb73 2.97", "Sb73": "C78 2.14, C82 2.14, C74 2.14, In8 2.97", "C74": "H75 1.09, H77 1.09, H76 1.09, Sb73 2.14"}, "bader_charges_e": {"As4": -0.73, "In8": 0.74, "Sb73": 1.11, "C74": -0.38, "sum over the atoms from the gas": 0.18}, "gap_eV": {"r²SCAN+rVV10": 1.82, "HSE06-D3(BJ)": 2.16}, "dipole_e_Å": 0.69, "other_bonds_since_the_reactants": "In8–Sb73 formed"}, {"state": "the path's start", "is": "a minimum", "energy_eV": -0.4, "lengths_Å": {"Sb73–As4": 3.92, "C74–In8": 3.21, "Sb73–C74": 2.18}}, {"state": "the saddle", "is": "a saddle", "energy_eV": 0.94, "lengths_Å": {"Sb73–As4": 3.04, "C74–In8": 2.31, "Sb73–C74": 2.93}, "angles_deg": {"C74–Sb73–As4": 74, "Sb73–C74–In8": 76}, "imaginary_wavenumber_per_cm": 184, "bonded_neighbours_Å": {"As4": "In7 2.60, In16 2.62, In8 2.65, Sb73 3.04", "In8": "C74 2.31, As20 2.63, As5 2.65, As4 2.65, Sb73 3.28", "Sb73": "C82 2.16, C78 2.17, As4 3.04, In8 3.28", "C74": "H77 1.09, H76 1.09, H75 1.10, In8 2.31"}, "bader_charges_e": {"As4": -0.81, "In8": 0.89, "Sb73": 1.11, "C74": -0.42, "sum over the atoms from the gas": 0.04}, "gap_eV": {"r²SCAN+rVV10": 1.13, "HSE06-D3(BJ)": 1.49}, "dipole_e_Å": 0.68}, {"state": "the path's end", "is": "a minimum", "energy_eV": -1.04, "lengths_Å": {"Sb73–As4": 2.63, "C74–In8": 2.18, "Sb73–C74": 5.07}, "bonded_neighbours_Å": {"As4": "Sb73 2.63, In7 2.65, In16 2.66, In8 2.76", "In8": "C74 2.18, As5 2.64, As20 2.65, As4 2.76", "Sb73": "C78 2.16, C82 2.16, As4 2.63", "C74": "H75 1.09, H77 1.09, H76 1.09, In8 2.18"}, "bader_charges_e": {"As4": -0.76, "In8": 0.95, "Sb73": 0.88, "C74": -0.36, "sum over the atoms from the gas": -0.13}, "gap_eV": {"r²SCAN+rVV10": 1.77, "HSE06-D3(BJ)": 2.11}, "dipole_e_Å": 0.46}]}, "structures": {"about": "Positions in Å of the reacting groups and the atoms that hold them, with the vacuum along +z. The slab is periodic in its plane, so two bonded atoms may be printed a cell apart. The minima and saddles are r²SCAN+rVV10's.", "the path's start": "As4 2.14 4.25 16.28; As5 6.46 4.24 16.29; In7 -0.01 5.54 15.55; In8 4.31 5.54 15.60; In16 2.14 2.97 13.95; As20 4.30 7.50 13.87; Sb73 3.88 5.94 19.36; C74 4.37 7.61 18.06; H75 3.63 7.70 17.25; H76 4.31 8.54 18.63; H77 5.37 7.52 17.64; C78 4.70 6.89 21.12; H79 4.44 6.32 22.01; H80 5.79 6.93 21.03; H81 4.31 7.90 21.20; C82 1.87 6.65 19.70; H83 1.27 6.45 18.81; H84 1.42 6.13 20.54; H85 1.89 7.72 19.89", "the saddle": "As4 2.13 4.37 16.09; As5 6.47 4.25 16.27; In7 -0.09 5.60 15.53; In8 4.35 5.79 15.89; In16 2.15 2.90 13.92; As20 4.32 7.50 13.89; Sb73 3.71 4.19 18.67; C74 3.91 6.98 17.81; H75 3.48 7.78 17.20; H76 3.16 6.79 18.58; H77 4.84 7.32 18.27; C78 4.91 5.28 20.12; H79 5.07 4.56 20.93; H80 5.87 5.54 19.69; H81 4.41 6.16 20.50; C82 1.88 4.53 19.76; H83 1.09 3.91 19.35; H84 2.06 4.29 20.81; H85 1.59 5.58 19.69", "the path's end": "As4 2.29 4.48 15.89; As5 6.46 4.20 16.31; In7 -0.13 5.50 15.59; In8 4.56 6.03 16.14; In16 2.19 2.94 13.72; As20 4.32 7.46 13.92; Sb73 2.70 2.41 17.46; C74 4.27 7.21 17.94; H75 4.01 8.23 17.67; H76 3.47 6.78 18.54; H77 5.19 7.22 18.53; C78 3.26 3.52 19.23; H79 3.35 2.83 20.07; H80 4.23 4.00 19.06; H81 2.50 4.27 19.45; C82 0.66 2.03 18.09; H83 0.03 1.91 17.21; H84 0.64 1.12 18.69; H85 0.29 2.87 18.67"}, "notes_on_the_results": {"doubts": ["The path's start lies 0.63 eV above the adsorbed complex. No path up to it was converged, so a higher saddle may lie there. Or a much easier way may start from that complex."]}, "run_times": ["relaxations with the learned potential PET-MAD and D3(BJ) (72 atoms): 22 s on 8 vCPUs (AMD EPYC).", "search for the step's paths with the learned potential PET-MAD and D3(BJ) (85 atoms): 4,820 s on 16 vCPUs (AMD EPYC).", "r²SCAN+rVV10 relaxation in our DFT code, with the learned potential PET-MAD choosing the steps, 5 runs (72 to 85 atoms): 62 to 245 s each on 16 vCPUs (AMD EPYC, Intel Xeon).", "r²SCAN+rVV10 single point in our DFT code, with a search for lower electronic states, 8 runs (72 to 85 atoms): 103 to 328 s each on 16 vCPUs (AMD EPYC, AMD EPYC 9755, Intel Xeon 6975P-C).", "r²SCAN+rVV10 relaxation of a molecule in our DFT code, with the learned potential PET-MAD choosing the steps (13 atoms): 42 s on 8 vCPUs (AMD EPYC).", "r²SCAN+rVV10 single point of a molecule in our DFT code, with a search for lower electronic states (13 atoms): 45 s on 8 vCPUs (AMD EPYC).", "r²SCAN+rVV10 search for saddles and their ends in our DFT code, with the learned potential PET-MAD choosing the steps (85 atoms): 1,601 s on 16 vCPUs (Intel Xeon).", "search for the lowest product with the learned potential PET-MAD and D3(BJ) (85 atoms): 230 s on 16 vCPUs (Intel Xeon).", "rev-vdW-DF2 single point in our DFT code, with a search for lower electronic states, 2 runs (72 to 85 atoms): 68 to 144 s each on 16 vCPUs (AMD EPYC).", "RPBE single point in our DFT code, with a search for lower electronic states, 2 runs (72 to 85 atoms): 62 to 84 s each on 16 vCPUs (AMD EPYC).", "HSE06-D3(BJ) single point in our DFT code, with a search for lower electronic states (85 atoms): 27 s on one H100.", "ωB97M-V single point in our DFT code, with a search for lower electronic states (85 atoms): 87 s on one H100.", "rev-vdW-DF2 single point of a molecule in our DFT code, with a search for lower electronic states (13 atoms): 38 s on 8 vCPUs (Intel Xeon).", "RPBE single point of a molecule in our DFT code, with a search for lower electronic states (13 atoms): 15 s on 8 vCPUs (Intel Xeon).", "HSE06-D3(BJ) single point of a molecule in our DFT code, with a search for lower electronic states (13 atoms): 32 s on 8 vCPUs (Intel Xeon).", "HSE06-D3(BJ) single point in our DFT code, with a search for lower electronic states (72 atoms): 30 s on one H200.", "rev-vdW-DF2 single points on 3 structures in our DFT code, with a search for lower electronic states (85 atoms): 586 s on 16 vCPUs (Intel Xeon).", "RPBE single points on 3 structures in our DFT code, with a search for lower electronic states (85 atoms): 488 s on 16 vCPUs (Intel Xeon 6975P-C).", "HSE06-D3(BJ) single points on 3 structures in our DFT code, with a search for lower electronic states (85 atoms): 83 s on one H100.", "r²SCAN+rVV10 force constants by finite differences in our DFT code, 4 runs (72 to 85 atoms): 476 to 4,171 s each on 16 vCPUs (AMD EPYC, Intel Xeon).", "r²SCAN+rVV10 force constants by finite differences in our DFT code (13 atoms): 447 s on 8 vCPUs (AMD EPYC 9755)."]}